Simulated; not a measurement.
{"formula": "ZnS", "space_group": "P6_3mc", "property": "relaxed structure and ground state", "method": {"name": "revPBE", "program": "dft", "in_general": "The crystal is relaxed with density functional theory in a plane-wave PAW code, using revPBE, a GGA functional, with spin. DFT starts from a learned potential's guess (PET-MAD or PET-OMat) where that lies near the starting structure, and from the starting structure too where the guess goes far. A few collinear magnetic orders are tried wherever a moment survives, and the relaxation keeps the starting symmetry unless such an order lowers it. All this is at 0 K, for perfectly ordered crystals, without zero-point energy, spin–orbit coupling, a Hubbard U or long-range dispersion forces."}, "values": {"volume_Å3_per_atom": 20.74, "density_g_per_cm3": 3.9, "formation_energy_eV_per_atom": -0.781, "band_gap_eV": 2.09, "least_direct_gap_eV": 2.09, "magnetic_order": "none"}, "structure": {"cell": {"a": 3.881, "c": 6.358}, "sites": [["Zn", "2b", "1/3", "2/3", 0], ["S", "2b", "1/3", "2/3", 0.3749]], "relaxed_in": "revPBE", "starting_structure": "a measured one from the Crystallography Open Database", "before_relaxation": {"space_group": "P6_3mc", "cell": {"a": 3.823, "c": 6.261}, "sites": [["Zn", "2b", "1/3", "2/3", 0], ["S", "2b", "1/3", "2/3", 0.3748]]}}, "measured": ["Measured at an unlisted temperature: a = 3.823 Å and c = 6.261 Å (Kisi and Elcombe, Acta Crystallographica C, 1989; COD 1100044). The relaxed volume is 4.7% larger. In the measured cell, the relaxed fractional coordinates put every atom within 0.01 Å of its measured place."], "notes_on_the_results": {"notes": ["Relaxed ZnS: space group P6_3mc, 4 atoms in the primitive cell, 20.74 Å³ per atom, 3.90 g/cm³", "Neighbours: Zn has 4 S at 2.38 Å [ZnS₄ tetrahedron]. S has 4 Zn at 2.38 Å. The shortest Zn–Zn distance is 3.88 Å.", "Formation energy: −0.781 eV per atom, from hcp Zn (space group P6_3/mmc) and orthorhombic S₈ (space group Fddd).", "Magnetism: no moments survive from a start with parallel spins.", "Band gap (revPBE): 2.09 eV, direct, at Γ."]}, "run_times": {"this_calculation": ["revPBE single point, 2 runs (4 atoms): 6 s (600 k-points) and 8 s (144 k-points, spin-polarised) on 4 vCPUs (Intel Xeon).", "revPBE relaxation (4 atoms, 144 k-points, 5 steps): 13 s on 4 vCPUs (Intel Xeon).", "revPBE single point with band energies, 2 runs (4 atoms, 144 k-points): 2 s (bands at 3 k-points) and 7 s (bands at 88 k-points) on 4 vCPUs (Intel Xeon).", "Together these used 2.4 vCPU-minutes."]}}